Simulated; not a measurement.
{"formula": "BaGa2GeSe6", "space_group": "P1", "property": "Seebeck coefficient against doping and temperature", "of": {"carriers": "holes"}, "method": {"name": "Boltzmann equation at a constant relaxation time, on HSE06's bands with spin–orbit coupling, as our own script fitted them to its levels and r²SCAN's", "program": "The DFT code and BoltzTraP2 26.3.1", "known_error": "In our only tests with gaps over 1 eV in r²SCAN, on three oxides and TiCoSb, whose gaps reach 2.2 eV, it fell short of all 14 measured coefficients, typically by a third."}, "notes": ["BoltzTraP2 interpolated the bands from 618 k-points that symmetry leaves distinct, and misses further points near the edges by about 1 meV.", "Each mass is that of one parabolic band with as many holes and the same conductivity or Seebeck coefficient.", "The values without an axis are for grains of all orientations side by side. In so low a symmetry the axes are the conductivity's principal ones, which are found anew at each doping and temperature.", "While one sign of carrier conducts, the coefficient depends on how the relaxation time changes with energy, and not on its length. The second set of values has scattering in proportion to the density of states, which in doped crystals missed measurements by more, nearly always falling short, and sometimes had the wrong sign.", "Doping only moves the Fermi level in the static crystal's bands, which is crude at 10²¹ per cm³. Phonon drag and polarons are left out, and whether the crystal can be so doped or so heated isn't calculated.", "The remaining notes are on the crystal's structure and ground state.", "The gap in r²SCAN+rVV10 is typically 20 to 30% too narrow, by our tests."], "structure": {"cell": {"a": 6.482, "b": 6.543, "c": 6.621, "alpha": 99.33, "beta": 102.23, "gamma": 99.08}, "sites": [["Ba", "1a", 0, 0, 0], ["Ga", "1a", 0.5412, 0.394, 0.8313], ["Ga", "1a", 0.806, 0.5329, 0.4162], ["Ge", "1a", 0.389, 0.8206, 0.5576], ["Se", "1a", 0.1259, 0.5893, 0.2783], ["Se", "1a", 0.2496, 0.1347, 0.5843], ["Se", "1a", 0.4455, 0.7372, 0.8956], ["Se", "1a", 0.5755, 0.2554, 0.1467], ["Se", "1a", 0.7219, 0.881, 0.4672], ["Se", "1a", 0.8866, 0.4474, 0.7573]], "relaxed_in": "r²SCAN+rVV10", "starting_structure": "a calculated one from the Materials Project"}, "values": {"net_doping_per_cm3": [1e+18, 1e+19, 1e+20, 1e+21], "seebeck_coefficient_microvolt_per_K": {"300 K": [498, 307, 161, 90], "600 K": [671, 474, 288, 137], "900 K": [744, 545, 350, 170]}, "seebeck_coefficient_with_scattering_by_density_of_states_microvolt_per_K": {"300 K": [400, 207, 47, -2], "600 K": [537, 340, 154, 36], "900 K": [624, 426, 233, 79]}, "seebeck_coefficient_by_axis_microvolt_per_K": {"best conducting": {"300 K": [490, 298, 148, 76], "600 K": [651, 454, 268, 120], "900 K": [723, 525, 331, 152]}, "second": {"300 K": [520, 329, 186, 103], "600 K": [698, 501, 313, 151], "900 K": [762, 564, 368, 182]}, "third": {"300 K": [521, 332, 203, 121], "600 K": [726, 529, 341, 171], "900 K": [788, 590, 393, 204]}}, "conductivity_over_relaxation_time_1e18_per_ohm_m_s": {"300 K": [0.036, 0.35, 2.8, 17], "600 K": [0.02, 0.2, 1.9, 14], "900 K": [0.014, 0.14, 1.4, 12]}, "conductivity_over_relaxation_time_by_axis_1e18_per_ohm_m_s": {"best conducting": {"300 K": [0.079, 0.76, 5.9, 29], "600 K": [0.039, 0.39, 3.5, 23], "900 K": [0.025, 0.25, 2.4, 19]}, "second": {"300 K": [0.021, 0.2, 1.8, 13], "600 K": [0.014, 0.14, 1.4, 12], "900 K": [0.011, 0.11, 1.1, 9.9]}, "third": {"300 K": [0.0092, 0.089, 0.77, 7.5], "600 K": [0.0074, 0.074, 0.72, 6.8], "900 K": [0.0066, 0.066, 0.66, 6.2]}}, "fermi_level_below_the_valence_band_top_eV": {"300 K": [-0.08, -0.02, 0.06, 0.16], "600 K": [-0.26, -0.14, -0.01, 0.13], "900 K": [-0.47, -0.29, -0.11, 0.09]}, "conductivity_mass_in_electron_masses": {"300 K": [0.77, 0.8, 1.0, 1.7], "600 K": [1.4, 1.4, 1.5, 2.0], "900 K": [2.0, 2.0, 2.0, 2.4]}, "seebeck_mass_in_electron_masses": {"300 K": [1.0, 1.1, 1.5, 3.2], "600 K": [2.0, 2.0, 2.2, 2.7], "900 K": [2.3, 2.3, 2.4, 2.4]}, "highest_power_factor_over_relaxation_time_1e10_W_per_m_K2_s": {"300 K": 14, "600 K": 26, "900 K": 34}, "doping_at_that_power_factor_per_cm3": {"300 K": 8e+20, "600 K": 8e+20, "900 K": 9e+20}, "seebeck_coefficient_at_that_power_factor_microvolt_per_K": {"300 K": 99, "600 K": 154, "900 K": 175}, "with_a_coefficient_of_at_least_100_microvolt_per_K": {"highest_power_factor_over_relaxation_time_1e10_W_per_m_K2_s": {"300 K": 14}, "doping_at_that_power_factor_per_cm3": {"300 K": 8e+20}, "seebeck_coefficient_at_that_power_factor_microvolt_per_K": {"300 K": 100}}, "gap_of_these_bands_eV": 2.68}, "ground_state": {"method": "r²SCAN+rVV10", "program": "dft", "energy_above_hull_meV_per_atom": 0, "magnetic_order": "none"}, "notes_on_the_results": {"notes": ["The bands are r²SCAN's, corrected by a fit to HSE06's own levels at 40 k-points. Near the edges the fit misses a point that is left out of it by about 4 meV, on average.", "The bands have a gap of 2.68 eV, against a gap of 2.19 eV in r²SCAN with spin–orbit coupling.", "Within 0.3 eV of their top, the valence bands have maxima at Γ (one valley), at a point near k = (0.27, 0.3, 0.25) (2 valleys, in one spin–orbit branch, 0.11 eV lower), at a point near k = (0.25, 0.33, 0.23) (2 valleys, in one spin–orbit branch, 0.15 eV lower), at Γ (one valley, 0.21 eV lower) and further off at other points. Here k is in the reciprocal axes of the conventional cell. Valleys with a barrier of under 15 meV between them count as one. Where the coupling parts the spins, a valley that is named for a point may lie beside it.", "The highest power factor is sought among the dopings of 10¹⁷ to 10²¹ per cm³ that give the coefficient the carriers' own sign, and leave the Fermi level within 0.5 eV of the gap. At 300 K its coefficient is under 100 μV/K in size, so the carriers' own conduction of heat would leave a poor thermoelectric."]}, "run_times": {"this_property": ["r²SCAN single point (10 atoms, 48 k-points): 21 s on 4 vCPUs (AMD EPYC).", "r²SCAN single point (10 atoms, 168 k-points): 16 s on 16 vCPUs (AMD EPYC).", "r²SCAN single point with band energies (10 atoms, 48 k-points, bands at 154 k-points): 21 s on 16 vCPUs (AMD EPYC).", "r²SCAN single point with band energies, 2 runs (10 atoms, 48 k-points): 25 s (bands at 30 k-points) and 26 s (bands at 44 k-points) on 4 vCPUs (AMD EPYC).", "r²SCAN+SOC single point with band energies, 10 runs (10 atoms, 48 k-points): from 26 s (bands at 10 k-points) to 81 s (bands at 102 k-points) on 16 vCPUs (AMD EPYC), summing to 9.6 min.", "Gaussian-process model of a hybrid's correction to the bands, 3 runs: 5 to 8 s each on 4 vCPUs (AMD EPYC), summing to 20 s.", "HSE06+SOC single point with band energies, 3 runs (10 atoms, 18 k-points, light settings): from 3.0 min to 3.4 min (both of those: bands at 9 k-points) on 16 vCPUs (AMD EPYC), summing to 9.8 min.", "BoltzTraP2, band interpolation and Boltzmann transport (10 atoms, 16 bands, 618 irreducible k-points): 15 s on 4 vCPUs (AMD EPYC).", "BoltzTraP2, band interpolation and search for valleys (10 atoms, 16 bands, 618 irreducible k-points): 9 s on 4 vCPUs (AMD EPYC).", "Together these used 5.5 vCPU-hours."]}}